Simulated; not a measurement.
{"formula": "Ag4SCl2", "space_group": "P2_1/m", "property": "refractive index and optical absorption", "method": {"name": "r²SCAN+rVV10 by independent particles, moved to HSE06's gap, without excitons, local fields, phonons or spin–orbit coupling", "program": "dft", "known_error": "In our tests on 54 crystals with direct gaps over 1.2 eV, it missed the refractive index measured below the gap by 3% on average, while Abbe numbers were about a quarter too high, and absorption near the edge was often only half the measured."}, "notes": ["Local fields would lower the index and the absorption most for light polarised perpendicular to its layers. In our tests on four layered semiconductors, that index less the one within the layers was 0.2 to 0.6 too high, so a large birefringence may be half the real one, and a small one many times too small or of the wrong sign.", "The onsets share the error of HSE06's gap. In our tests on 80 compounds of Cu or Ag, HSE06 missed the measured gap by 0.35 eV on average, and was usually too narrow.", "Coordinates of k are in the reciprocal axes of the conventional cell.", "The remaining notes are on the crystal's structure and ground state.", "r²SCAN+rVV10 puts Cu's and Ag's filled d levels too high, so such a compound's gap is typically 0.6 to 1.1 eV too narrow, and can close."], "caution": "Some of these results are doubtful; see the notes after them.", "structure": {"cell": {"a": 5.708, "b": 6.238, "c": 8.944, "beta": 106.23}, "sites": [["Ag", "2e", -0.076, 0.25, 0.1224], ["Ag", "2e", 0.4512, 0.25, 0.1763], ["Ag", "4f", 0.2014, 0.4859, 0.3921], ["S", "2e", 0.8375, 0.25, 0.3724], ["Cl", "2e", 0.1416, 0.25, 0.9234], ["Cl", "2e", 0.5173, 0.25, 0.6801]], "relaxed_in": "r²SCAN+rVV10", "starting_structure": "a calculated one from the Alexandria database"}, "values": {"refractive_index_at_long_wavelengths": 2.4, "electronic_permittivity": 5.75, "refractive_index_at_589_nm": 2.69, "refractive_index_at_589_nm_by_polarisation": {"nearly perpendicular to the ab plane": 2.54, "along b": 2.58, "at 9° from a": 2.93}, "birefringence_at_long_wavelengths": 0.227, "birefringence_at_589_nm": 0.385, "abbe_number": null, "onset_of_direct_absorption_at_1_per_μm_eV": 2.08, "onset_above_band_gap_eV": 0.46, "onset_of_direct_absorption_at_10_per_μm_eV": 2.81, "direct_absorption_at_589_nm_per_μm": 1.4, "efficiency_of_an_ideal_solar_cell_0.5_μm_thick_by_direct_absorption_percent": 14.8}, "ground_state": {"method": "r²SCAN+rVV10", "program": "dft", "energy_above_hull_meV_per_atom": 74, "magnetic_order": "none"}, "notes_on_the_results": {"notes": ["Every transition is moved up by 0.66 eV, which makes the least direct gap 2.04 eV, as in HSE06. The band gap in HSE06 is 1.62 eV, and without phonons nothing is absorbed between the two.", "The transition across r²SCAN+rVV10's least direct gap, at the zone-boundary point k = (0, 0, 0.5), is weak: its Kane energy 2|p|²/m is 0.05 eV, as a mean over polarisations. The first transition at that point whose mean Kane energy is 1 eV or more lies 0.77 eV higher.", "Some polarisation reaches 1 per μm at 2.05 eV, and at 2.43 eV all of them do, a spread of 0.39 eV. The first polarisation lies along b and the last nearly perpendicular to the ab plane, 90° apart.", "Up to 9 eV, the mean ε₂, smoothed by 0.1 eV, has a peak of 6.4 at 5.6 eV.", "Light of 589 nm lies above the direct gap, so the index there is the real part of a complex one, which we haven't tested and which can change fast with the wavelength. The mean index rises by 0.1744 from 656 to 486 nm, for an Abbe number of 9.7, which doesn't count, since the crystal absorbs at or near those wavelengths.", "Sunlight (AM1.5G) offers 24.8 mA/cm² above the band gap of 1.62 eV, of which a film 500 nm thick on a mirror, with no reflection at its front, absorbs 12.4 by direct transitions. With only the radiative loss of a perfect absorber with that gap, a film's efficiency would be 14.8%. With so indirect a gap a real film also absorbs with a phonon's help, as silicon does, and could be far more efficient.", "The remaining notes are on the crystal's structure and ground state.", "The crystal's relaxation moved far from the starting structure."]}, "run_times": {"this_property": ["HSE06 single point with band energies (14 atoms, 60 k-points, bands at 6 k-points): 36 s on 16 vCPUs (Intel Xeon).", "r²SCAN+rVV10 single point with independent-particle optics (14 atoms, 96 k-points, 154 bands, k·p interpolation between the k-points): 63 s on 16 vCPUs (Intel Xeon).", "r²SCAN+rVV10 single point with independent-particle optics (14 atoms, 96 k-points, 1 k-point for the optics, 21 empty bands): 13 s on 16 vCPUs (Intel Xeon).", "Together these used 30 vCPU-minutes."]}}